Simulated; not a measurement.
{"formula": "V2MoPd", "space_group": "P4/mmm", "property": "magnetic ordering temperature, exchange couplings and magnons", "method": {"name": "r²SCAN linear response, with a classical Monte Carlo", "program": "The DFT code and UppASD 6.0.2"}, "notes": ["The spins are turned slightly, with all the electrons free to relax, and the energy is mapped on E = −Σ J e·e over pairs of unit vectors, so a positive J favours parallel spins.", "The Curie–Weiss temperature is much rougher than an ordering temperature, and can have the wrong sign where couplings compete.", "A coupling's neighbours are the number of such pairs that an atom of its first site has, on average.", "The remaining notes are on the crystal's structure and ground state.", "r²SCAN can give a metal moments that are too large, or that the real one lacks, and can choose the wrong order."], "caution": "Some of these results are doubtful; see the notes after them.", "values": {"neel_temperature_K": 225, "mean_field_temperature_K": 290, "curie_weiss_temperature_K": 171, "model_keeps_the_order": true, "magnon_bandwidth_meV": 262, "fastest_magnon_speed_km_per_s": 29, "mean_spins_with_what_they_induce_μB": {"V": 0.8}, "chief_couplings": [{"pair": "V–V", "distance_Å": 2.84, "neighbours": 1, "spins": "opposed", "J_meV": -16.9}, {"pair": "V–V", "distance_Å": 3.08, "neighbours": 4, "spins": "parallel", "J_meV": 4.7}, {"pair": "V–V", "distance_Å": 3.21, "neighbours": 1, "spins": "parallel", "J_meV": 14.5}, {"pair": "V–V", "distance_Å": 4.19, "neighbours": 4, "spins": "opposed", "J_meV": 6.0}, {"pair": "V–V", "distance_Å": 5.21, "neighbours": 4, "spins": "opposed", "J_meV": -3.8}, {"pair": "V–V", "distance_Å": 5.42, "neighbours": 4, "spins": "parallel", "J_meV": 3.8}]}, "structure": {"cell": {"a": 3.085, "c": 6.057}, "sites": [["V", "2g", 0, 0, 0.2346], ["Mo", "1c", 0.5, 0.5, 0], ["Pd", "1d", 0.5, 0.5, 0.5]], "relaxed_in": "r²SCAN", "starting_structure": "a calculated one from the Alexandria database"}, "ground_state": {"method": "r²SCAN", "program": "dft", "energy_above_hull_meV_per_atom": 75, "magnetic_order": "antiferromagnetic"}, "notes_on_the_results": {"notes": ["In this calculation it is a metal. The moment on Pd (0.20 μB) counts as induced, and not as a spin. Induced moments are by Hirshfeld's partitioning.", "All of one atom's couplings add up to: V +74.9 meV. In such a sum each counts as positive where it favours this order. The model fades them out between 12 and 24 Å, and each sum is of the faded ones, though the chief couplings are given whole. Couplings that aren't listed change these sums markedly. In the model, parallel spins lie 15 meV per spin above this order, with the structure held.", "In the model this order is stable against every small turn, so no spiral, canting or other order lies lower.", "Moments this small change their size as they turn, which the model leaves out, so the temperatures may be wrong by a factor of two or more. Couplings that oppose this order cancel 45% of those that favour it. The Monte Carlo's figure is sensitive to errors in that share.", "The magnons are from linear spin-wave theory without anisotropy. The higher magnons would be broadened by the electrons' spin flips. The model holds these small moments at a fixed size, so its magnons may be far off.", "The response is on a k-mesh of 784 points, with a smearing of 0.1 eV.", "A metal's distant couplings converge slowly. In our test on 142 metals of up to 16 atoms, by the force theorem, a k-mesh 1.5 times as fine, with the couplings faded out by 36 Å, changed the mean-field temperature by a median 1%. It changed those stiffnesses and magnon speeds that we would give as values by a median 3%, and one in ten by over 14%, and it reversed the order's stability against small turns in 9 of the metals."]}, "run_times": {"this_property": ["r²SCAN single point (8 atoms, 144 k-points, spin-polarised, light settings): 10 s on 4 vCPUs (Intel Xeon).", "r²SCAN single point with exchange couplings (8 atoms, 784 k-points, spin-polarised): 15 min on 8 vCPUs (Intel Xeon).", "UppASD, classical Heisenberg Monte Carlo temperature scan with the model's ground state and spin waves (4 spins and 4,004 couplings per cell, supercells of some thousands of spins): 10 min on 4 vCPUs (Intel Xeon).", "Together these used 2.6 vCPU-hours."]}}